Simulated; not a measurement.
{"material": "amorphous SiO₂/largely crystalline HfO₂ with an oxide layer of 75% Ti and 25% Dy", "family": "dipole layers between amorphous silica and largely crystalline hafnia", "design": {"dopant": "Dy", "codopant": "Ti", "share": 75}, "added_cations_1e14_per_cm2": {"Dy": 1.81, "Ti": 5.44}, "method": "Learned potentials made this structure. NEP89 quenched the two films, and PET-MAD relaxed them, and then, with every mass set to 25 u, melted the middle of the stack at 5000 K, held it at 3200 K for 4.5 ps, cooled it to 1400 K in 9 ps and then to 100 K, and relaxed it. r²SCAN in our DFT code at 500 eV (PAW, Γ point, dipole correction) then relaxed it for up to 12 steps, towards 0.12 eV/Å. Atoms tagged 0 stayed where the potentials put them, and those tagged 2 moved as one body. The undoped stacks' and crystalline oxides' values were calculated beforehand in our DFT code, with the same PAW files. A threshold shift is the vacuum step of a blank, which is the same stack with a layer of HfO₂, less this stack's. The learned potential is poor for open 4f shells, so it melted Y in place of Dy, and only the DFT relaxation tells the two apart. There Dy is trivalent, with its 4f electrons held in the core, so their levels are left out of the gap.", "check_against_measurements": "This method missed its check: for six elements, differences between mean shifts were 0.32 V off, where 0.25 was allowed and predicting no change gives 0.44. That supports a large change's direction, and not its size. The other quantities are unchecked. Measured with Dy alone, in other stacks: about −0.25 V from a 1 nm cap, of which an unknown share reached the interface (Van Elshocht et al., Journal of Vacuum Science and Technology B 27, 209, 2009). Measured with Ti alone, in other stacks: about +0.25 V for 1 nm of its oxide (Maeng et al., Applied Physics Letters 96, 082905, 2010).", "limits": "There is no silicon channel, gate metal or fixed charge, and the layer was put at the interface by hand. The potentials have no explicit long-range electrostatics. PET-MAD's energies favour large dipoles more than r²SCAN's do, so it probably exaggerates differences between layers. The slab's free faces can set its gap. The melt's height is fixed by an assumed volume for each oxide, which the added thickness mostly repeats.", "note": "This is one small glass. Its step scatters from glass to glass by 0.6 to 1.2 V, depending on the layer, so only the mean of many is a prediction. A state's shares are as our DFT code divides it among the atoms, and another division would give other shares.", "caution": "Some of these results are doubtful; see the notes after them.", "zero_of_the_shifts": "The blank only adds HfO₂ to HfO₂, which should shift nothing, yet its vacuum step lies 0.26 ± 0.05 V from that of the stack with no layer, for an unknown cause. So the zero of these shifts is unsure by about that much, and those from the blank were mostly more negative than the measured ones. This layer's mean shift is negative from the blank and positive from the stack with no layer, so the calculation doesn't show which way it moves a threshold.", "threshold_shift_of_all_cells_V": {"mean": -0.011, "standard_error": 0.064, "cells": 127, "mean_from_the_stack_with_no_layer": 0.257}, "r2SCAN": {"vacuum_step_hafnia_less_silica_eV": -2.28, "slab_gap_eV": 2.826, "highest_filled_state_shares": {"O": 0.96, "Si": 0.04, "Hf": 0.0, "Dy": 0.01, "Ti": 0.0}, "lowest_empty_state_shares": {"O": 0.2, "Si": 0.0, "Hf": 0.03, "Dy": 0.0, "Ti": 0.77}, "threshold_shift_V": 0.662, "largest_force_left_eV_per_angstrom": 0.11, "dopants": {"Dy": {"effective_coordination_number": 6.29, "oxygen_bond_angstrom": 2.317, "share_of_its_oxygens_on_Si": 0.29, "share_of_its_oxygens_on_Hf": 0.5}, "Ti": {"effective_coordination_number": 4.55, "oxygen_bond_angstrom": 1.913, "share_of_its_oxygens_on_Si": 0.09, "share_of_its_oxygens_on_Hf": 0.74}}, "Si_O_Si_bridges": 44, "oxygens_on_one_Si": 8, "O_O_bonds": 0}, "structure_from_the_learned_potentials": {"cell_angstrom": [10.5, 10.5, 29.0], "elements": "O O O O Si O Si O O O O O Si O O Si Si Si O Si Si O O O Si O Si O O Si O O O Si O O O O O Si Si O O Si O O O O O Si Si O O O O O O Si Si O Si O O O Si Si O O Si O O Si O O Hf Hf O O O O O O O O O Hf Hf O Hf O Hf Hf Hf Hf O O Hf O Hf O O O O O O O O Hf Hf O Hf Hf Hf O O O Hf O O O O O O Hf O Hf O O O O O O Hf Hf O O O Hf O O O O Hf Hf O Dy O Ti O Ti O O O Ti Ti O Ti O Ti O Dy O O O O O O", "tags": "10110000110111101011100100001110110111110001000101110100000011100101001011211212112221121211122221221211121222221122222121121111121221211112221211111111111111111111111", "positions_angstrom": [[3.538, 5.482, 10.958], [8.443, 6.073, 7.811], [7.568, 4.104, 15.427], [5.184, 0.032, 11.646], [9.724, 2.888, 8.292], [2.887, 0.908, 7.996], [4.263, 3.494, 6.964], [10.034, 6.24, 5.801], [0.931, 9.463, 9.924], [2.616, 10.051, 12.054], [4.219, 4.968, 6.298], [9.527, 6.532, 10.494], [3.855, 1.694, 9.084], [5.224, 5.603, 16.288], [0.986, 7.535, 14.843], [7.697, 0.242, 5.822], [3.748, 0.723, 11.86], [8.454, 5.959, 6.178], [7.591, 0.931, 11.056], [1.966, 4.876, 11.152], [5.522, 2.502, 13.456], [3.634, 6.554, 8.159], [2.22, 6.694, 5.995], [10.216, 0.894, 11.874], [1.938, 1.7, 6.91], [7.77, 4.581, 5.587], [6.352, 8.117, 6.081], [4.83, 7.526, 5.937], [7.646, 4.701, 10.133], [6.21, 0.39, 10.458], [8.914, 3.048, 11.733], [3.028, 2.708, 6.208], [8.926, 8.852, 9.017], [8.895, 5.484, 9.338], [8.655, 2.882, 7.105], [9.337, 1.822, 9.435], [5.237, 3.893, 14.292], [10.401, 3.868, 14.549], [3.216, 1.486, 10.541], [9.076, 1.579, 11.013], [7.491, 9.409, 8.465], [9.236, 10.458, 5.378], [0.541, 7.594, 7.896], [1.843, 8.934, 11.137], [6.641, 9.567, 5.349], [3.904, 3.24, 8.557], [10.012, 4.357, 8.927], [6.586, 9.51, 9.768], [6.643, 8.289, 7.664], [3.017, 6.433, 9.676], [7.567, 3.988, 11.641], [2.872, 7.911, 10.398], [7.672, 0.173, 7.456], [0.943, 5.713, 12.145], [0.144, 10.117, 7.663], [0.609, 8.67, 5.494], [5.844, 3.1, 6.793], [0.024, 8.908, 8.744], [0.727, 7.261, 6.295], [7.322, 1.73, 5.27], [10.311, 6.845, 11.943], [1.791, 3.398, 11.69], [1.625, 5.558, 9.651], [1.306, 0.767, 5.738], [0.179, 10.134, 6.033], [6.178, 4.884, 15.187], [0.671, 2.4, 7.711], [7.801, 5.059, 12.778], [3.73, 6.478, 6.562], [7.495, 7.1, 5.535], [5.417, 1.242, 9.301], [7.357, 3.101, 6.176], [7.534, 5.436, 19.959], [2.252, 1.844, 19.923], [7.394, 7.167, 23.302], [1.127, 3.694, 19.591], [10.218, 5.429, 20.029], [8.542, 1.918, 23.73], [2.159, 0.233, 17.73], [8.868, 3.669, 21.917], [4.778, 0.181, 18.108], [10.283, 8.908, 20.118], [3.292, 5.414, 23.728], [0.894, 3.665, 21.724], [0.855, 8.917, 23.683], [0.965, 0.157, 19.66], [8.895, 5.408, 18.375], [8.543, 8.916, 23.73], [6.319, 3.693, 19.59], [6.143, 3.67, 21.718], [3.644, 8.987, 18.377], [6.339, 0.189, 19.505], [1.094, 7.22, 19.64], [7.394, 3.668, 23.304], [3.298, 8.921, 23.727], [6.102, 8.919, 23.671], [4.734, 8.92, 22.197], [6.935, 6.408, 14.868], [9.986, 8.918, 22.208], [3.297, 1.918, 23.726], [9.636, 5.89, 16.289], [3.613, 3.668, 21.909], [10.078, 1.814, 16.473], [4.965, 7.506, 17.919], [4.999, 8.919, 20.032], [3.618, 7.168, 21.917], [4.894, 3.465, 18.138], [4.733, 1.92, 22.197], [7.397, 0.166, 23.304], [0.853, 1.919, 23.685], [9.985, 1.919, 22.209], [2.147, 3.666, 23.307], [8.894, 2.011, 18.249], [0.852, 0.084, 14.369], [8.866, 7.171, 21.912], [6.097, 5.419, 23.674], [2.147, 7.168, 23.308], [6.144, 7.166, 21.716], [0.896, 7.171, 21.723], [4.998, 5.472, 19.935], [3.617, 0.17, 21.91], [2.185, 5.463, 19.561], [5.712, 8.998, 15.657], [2.152, 0.167, 23.309], [7.762, 3.713, 18.123], [6.27, 7.069, 19.581], [7.448, 0.717, 17.409], [10.214, 1.991, 19.966], [4.972, 1.863, 20.086], [0.85, 5.422, 23.675], [7.953, 8.684, 16.676], [8.54, 5.42, 23.727], [4.731, 5.417, 22.199], [3.648, 1.904, 18.486], [6.101, 1.921, 23.671], [2.297, 8.997, 19.836], [10.107, 7.313, 18.195], [8.883, 5.31, 14.44], [6.326, 1.39, 14.352], [8.87, 0.168, 21.918], [0.896, 0.167, 21.728], [6.145, 0.167, 21.717], [7.126, 10.412, 15.53], [9.981, 5.421, 22.203], [2.291, 3.327, 17.877], [3.593, 5.322, 17.778], [7.478, 1.828, 19.778], [6.362, 7.429, 16.363], [1.737, 5.252, 16.32], [10.323, 9.03, 14.344], [7.337, 6.648, 17.85], [2.223, 7.495, 17.742], [1.799, 2.213, 15.467], [0.823, 3.535, 16.178], [9.015, 8.934, 18.132], [7.552, 8.988, 19.345], [0.823, 0.494, 16.236], [10.286, 3.794, 17.997], [0.793, 6.861, 16.426], [8.669, 9.764, 14.403], [0.799, 2.237, 13.175], [9.909, 0.083, 18.325], [6.258, 3.047, 12.056], [0.675, 8.277, 12.09], [4.03, 1.807, 13.057], [9.445, 7.038, 13.306], [0.026, 9.276, 16.282]]}, "structure_after_r2SCAN": {"cell_angstrom": [10.5, 10.5, 29.0], "elements": "O O O O Si O Si O O O O O Si O O Si Si Si O Si Si O O O Si O Si O O Si O O O Si O O O O O Si Si O O Si O O O O O Si Si O O O O O O Si Si O Si O O O Si Si O O Si O O Si O O Hf Hf O O O O O O O O O Hf Hf O Hf O Hf Hf Hf Hf O O Hf O Hf O O O O O O O O Hf Hf O Hf Hf Hf O O O Hf O O O O O O Hf O Hf O O O O O O Hf Hf O O O Hf O O O O Hf Hf O Dy O Ti O Ti O O O Ti Ti O Ti O Ti O Dy O O O O O O", "tags": "10110000110111101011100100001110110111110001000101110100000011100101001011211212112221121211122221221211121222221122222121121111121221211112221211111111111111111111111", "positions_angstrom": [[3.431, 5.478, 10.93], [8.443, 6.073, 7.811], [7.062, 4.567, 15.245], [5.052, 0.064, 11.639], [9.724, 2.888, 8.292], [2.887, 0.908, 7.996], [4.263, 3.494, 6.964], [10.034, 6.24, 5.801], [0.99, 9.528, 9.843], [2.523, 10.071, 12.059], [4.219, 4.968, 6.298], [9.44, 6.531, 10.409], [3.81, 1.703, 9.076], [4.653, 6.057, 15.824], [0.681, 8.025, 14.517], [7.697, 0.242, 5.822], [3.61, 0.772, 11.834], [8.454, 5.959, 6.178], [7.431, 0.984, 11.054], [1.829, 4.965, 11.086], [5.252, 2.783, 13.223], [3.634, 6.554, 8.159], [2.22, 6.694, 5.995], [10.022, 0.902, 11.869], [1.938, 1.7, 6.91], [7.77, 4.581, 5.587], [6.352, 8.117, 6.081], [4.83, 7.526, 5.937], [7.583, 4.651, 9.952], [6.095, 0.358, 10.447], [8.736, 3.076, 11.721], [3.028, 2.708, 6.208], [8.928, 8.871, 9.044], [8.867, 5.466, 9.278], [8.655, 2.882, 7.105], [9.26, 1.844, 9.43], [4.854, 4.219, 13.921], [9.95, 4.297, 14.297], [3.112, 1.516, 10.502], [8.91, 1.59, 10.976], [7.491, 9.409, 8.465], [9.236, 10.458, 5.378], [0.541, 7.594, 7.896], [1.826, 8.965, 11.085], [6.641, 9.567, 5.349], [3.904, 3.24, 8.557], [10.012, 4.357, 8.927], [6.573, 9.503, 9.774], [6.643, 8.289, 7.664], [2.984, 6.477, 9.657], [7.39, 4.03, 11.462], [2.894, 7.949, 10.4], [7.672, 0.173, 7.456], [0.83, 5.804, 12.114], [0.144, 10.117, 7.663], [0.609, 8.67, 5.494], [5.844, 3.1, 6.793], [0.024, 8.908, 8.744], [0.727, 7.261, 6.295], [7.322, 1.73, 5.27], [10.199, 6.929, 11.826], [1.557, 3.47, 11.525], [1.532, 5.71, 9.615], [1.306, 0.767, 5.738], [0.179, 10.134, 6.033], [5.684, 5.288, 14.828], [0.671, 2.4, 7.711], [7.502, 5.192, 12.518], [3.73, 6.478, 6.562], [7.495, 7.1, 5.535], [5.341, 1.193, 9.272], [7.357, 3.101, 6.176], [7.016, 5.927, 19.579], [1.749, 2.322, 19.538], [6.846, 7.643, 22.901], [0.623, 4.181, 19.22], [9.691, 5.876, 19.637], [7.994, 2.394, 23.329], [1.696, 0.678, 17.41], [8.32, 4.145, 21.516], [4.292, 0.647, 17.701], [9.737, 9.415, 19.716], [2.744, 5.89, 23.327], [0.346, 4.141, 21.323], [0.307, 9.393, 23.282], [0.511, 0.626, 19.293], [8.386, 5.864, 17.971], [7.995, 9.392, 23.329], [5.812, 4.16, 19.201], [5.595, 4.146, 21.317], [3.146, 9.458, 18.006], [5.848, 0.635, 19.09], [0.583, 7.693, 19.263], [6.846, 4.144, 22.903], [2.75, 9.397, 23.326], [5.554, 9.395, 23.27], [4.186, 9.396, 21.796], [6.432, 6.795, 14.446], [9.438, 9.394, 21.807], [2.749, 2.394, 23.325], [9.179, 6.39, 15.971], [3.065, 4.144, 21.508], [9.529, 2.236, 16.08], [4.449, 7.978, 17.494], [4.472, 9.38, 19.631], [3.07, 7.644, 21.516], [4.422, 3.93, 17.724], [4.185, 2.396, 21.796], [6.849, 0.642, 22.902], [0.305, 2.395, 23.284], [9.437, 2.395, 21.808], [1.599, 4.142, 22.906], [8.407, 2.452, 17.897], [0.538, 0.494, 14.208], [8.318, 7.647, 21.511], [5.549, 5.894, 23.273], [1.599, 7.644, 22.907], [5.596, 7.642, 21.315], [0.348, 7.646, 21.322], [4.466, 5.941, 19.517], [3.069, 0.646, 21.509], [1.664, 5.946, 19.204], [5.304, 9.42, 15.215], [1.604, 0.643, 22.908], [7.295, 4.145, 17.808], [5.759, 7.531, 19.169], [7.032, 1.022, 17.145], [9.694, 2.45, 19.581], [4.452, 2.339, 19.682], [0.301, 5.898, 23.274], [7.493, 9.024, 16.343], [7.992, 5.896, 23.326], [4.183, 5.893, 21.798], [3.163, 2.379, 18.089], [5.553, 2.396, 23.27], [1.784, 9.457, 19.485], [9.576, 7.781, 17.871], [8.419, 5.675, 14.191], [6.127, 1.809, 14.184], [8.322, 0.644, 21.517], [0.348, 0.643, 21.327], [5.597, 0.643, 21.316], [6.788, 10.732, 15.212], [9.433, 5.897, 21.802], [1.821, 3.838, 17.544], [3.107, 5.8, 17.426], [6.961, 2.273, 19.407], [5.828, 7.817, 15.936], [1.256, 5.745, 16.011], [10.002, 9.476, 13.981], [6.754, 6.996, 17.423], [1.717, 7.975, 17.407], [1.331, 2.648, 15.238], [0.383, 4.014, 15.896], [8.546, 9.411, 17.776], [7.035, 9.399, 18.966], [0.284, 0.897, 16.018], [9.799, 4.24, 17.611], [0.33, 7.377, 16.079], [8.312, 10.092, 14.047], [0.359, 2.578, 13.028], [9.55, 0.553, 17.87], [6.029, 3.166, 11.811], [0.562, 8.341, 11.921], [3.843, 1.936, 12.953], [9.184, 7.23, 13.05], [-0.457, 9.616, 15.961]]}, "notes_on_the_results": {"known_limit": "Where our DFT code holds a lanthanide's 4f shell in the core, it uses pslibrary's PAW files with an added f projector. That projector was set by agreement with VASP, so a repeat in VASP isn't wholly independent. "}, "run_times": ["melt and quench of 2 cells with the learned potential PET-MAD, 64 runs (167 atoms): 2,048 to 5,146 s each on 4 vCPUs (AMD EPYC, Intel Xeon).", "r²SCAN relaxation in our DFT code, 127 runs (167 atoms): 100 to 1,174 s each on 16 vCPUs (AMD EPYC, Intel Xeon).", "HSE06 single point in our DFT code, 4 runs (167 atoms): 507 to 1,115 s each on 16 vCPUs (AMD EPYC, Intel Xeon)."]}